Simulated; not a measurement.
{"formula": "CrTeSe", "space_group": "P3m1", "property": "magnetic moments under pressure", "method": {"name": "r²SCAN+rVV10, from cells of slightly less and more volume with the shape and atoms relaxed, at 0 K", "program": "dft", "known_error": "In our tests of r²SCAN on three strongly magnetic metals, the net moment's fall with pressure was within 12% of the measured one in two of them, but three times too small in YFe₂, and in 29 crystals whose d ln m/d ln V was 1 or more, another meta-GGA found no magnetic order in half, and typically differed by a factor of two in the rest."}, "notes": ["Its molecules, chains or layers are only weakly bound to one another, so the modulus, and any slope per GPa, is rough.", "The values leave out spin–orbit coupling.", "The remaining notes are on the crystal's structure and ground state.", "Without a U, r²SCAN+rVV10 can turn an insulating sulfide or selenide with moments into a metal, as r²SCAN did GaV₄S₈ in our tests, though most such metals had no gap in HSE06 either.", "r²SCAN+rVV10 can give a metal moments that are too large, or that the real one lacks, and can choose the wrong order.", "r²SCAN's large moments on Cr made several metals' volumes over 5% too large in our tests."], "structure": {"cell": {"a": 3.62, "c": 6.16}, "sites": [["Cr", "1a", 0, 0, 0], ["Te", "1b", "1/3", "2/3", 0.2867], ["Se", "1c", "2/3", "1/3", 0.7874]], "relaxed_in": "r²SCAN+rVV10", "starting_structure": "a calculated one, made by putting other elements into a structure from the Materials Project or the Crystallography Open Database and relaxing it with the learned potential PET-OMat"}, "values": {"log_moment_slope_with_log_volume": 0.35, "hydrostatic_bulk_modulus_GPa": 34.8}, "ground_state": {"method": "r²SCAN+rVV10", "program": "dft", "energy_above_hull_meV_per_atom": 75, "magnetic_order": "ferromagnetic"}, "notes_on_the_results": {"notes": ["With 2% less and more volume (steps of 0.02 in ln V), and the shape and atoms relaxed, in the same magnetic order, the pressure changes by +0.79 and −0.61 GPa, which is a bulk modulus of 34.8 GPa. Each 1% of volume changes a by 0.10% and c by 0.80%.", "The integral of the spin density's size, which is 1.22 μB per atom, changes by −0.77% when squeezed and by +0.62% when stretched, so d ln m/d ln V is 0.35. The net moment changes by −0.002 and +0.011 μB per formula unit."]}, "run_times": {"this_property": ["r²SCAN+rVV10 relaxation in a fixed cell, 7 runs (3 atoms, 3,564 k-points, spin-polarised): from 20 s (1 step) to 35 s (4 steps) on 16 vCPUs (AMD EPYC), summing to 3.0 min."]}}